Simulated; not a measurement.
{"formula": "YbCoC2", "space_group": "Amm2", "property": "electric field gradients and quadrupole couplings", "method": {"name": "r²SCAN", "program": "dft", "known_error": "In our tests on 74 crystals, none a known magnet or with a U, 83 quadrupole couplings lay typically 10% from the measured ones, but small ones can be far off, and in four salts with nearly degenerate d orbitals Fe's Mössbauer splittings were mostly 1.6 to 3 times too large."}, "notes": ["The gradients are for atoms at rest. Vzz is the tensor's principal value of largest size. A coupling is the size of eQVzz/h, for the isotope's tabulated quadrupole moment Q (Stone, IAEA, INDC(NDS)-0833, 2021).", "Spin–orbit coupling is left out, which can move the gradients at and beside Yb. In our tests it moved some heavy elements' by next to nothing, and Bi's in Bi₂Se₃ by over half.", "The gradients are those of the magnetic state, whose order, uneven filling of the orbitals or slight distortion can give a site a gradient or an asymmetry that the structure's symmetry forbids. Where it makes a site's atoms differ, the largest is given. An NQR line leaves out the hyperfine field of that order, which would split it.", "The remaining notes are on the crystal's structure and ground state.", "r²SCAN binds trivalent Yb too weakly, by about 0.6 eV for each Yb atom beyond its usual error, and divalent YbCl₂ by 0.4, in our tests against measurement. It also puts Yb's filled 4f levels too high, which narrows the gap of a compound of divalent Yb or closes it.", "r²SCAN can give a metal moments that are too large, or that the real one lacks, and can choose the wrong order."], "caution": "Some of these results are doubtful; see the notes after them.", "values": {"sites": {"Yb": {"Vzz_1e21_V_per_m2": null}, "Co": {"Vzz_1e21_V_per_m2": 7.93, "asymmetry": 0.68, "Vzz_axis": "along a", "isotope": "59Co", "quadrupole_coupling_size_MHz": 80.5, "highest_NQR_line_MHz": 16.4}, "C": {"Vzz_1e21_V_per_m2": -2.82, "asymmetry": 0.96}}}, "structure": {"cell": {"a": 3.562, "b": 4.468, "c": 5.877}, "sites": [["Yb", "2a", 0, 0, 0], ["Co", "2b", 0.5, 0, 0.387], ["C", "4e", 0.5, 0.1539, 0.6978]], "relaxed_in": "r²SCAN", "starting_structure": "a calculated one from the Materials Project"}, "ground_state": {"method": "r²SCAN", "program": "dft", "energy_above_hull_meV_per_atom": 0, "magnetic_order": "ferromagnetic"}, "notes_on_the_results": {"notes": ["In 10²¹ V/m², Vzz comes out as −6.39 (asymmetry 0.65) at Yb. That isn't given as a value, since the f shell may be partly filled, and this calculation can't be relied on for which of its orbitals are filled.", "By Löwdin's projections, Co's d orbitals hold 7.78 electrons, and dxy + dx²−y² − (dxz + dyz)/2 − dz² is −0.32, with z along the axis of Vzz. These counts move charge from anions to cations, so they compare only between sites with like neighbours, and to about 0.03 electron. A positive imbalance makes Vzz more positive, but uneven p orbitals, which aren't counted, often outweigh it.", "At C, a coarser mesh of k-points may change the gradient by up to a quarter, or by 0.04 × 10²¹ V/m² where it is small.", "Where the asymmetry is near 1, Vzz's sign and axis say little.", "The remaining notes are on the crystal's structure and ground state.", "Spin–orbit coupling takes the ground state's density of states at the Fermi level from 0.44 to 0.57 per eV per atom."]}, "run_times": {"this_property": ["r²SCAN single point with electric field gradients, 2 runs (4 atoms, spin-polarised): 1.9 min (8,424 k-points) and 5.0 min (21,250 k-points) on 16 vCPUs (AMD EPYC).", "r²SCAN single point (4 atoms, 4,992 k-points, spin-polarised): 96 s on 16 vCPUs (AMD EPYC).", "Together these used 2.2 vCPU-hours."]}}